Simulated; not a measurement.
{"formula": "CaBi2MnO6", "space_group": "R3", "property": "band gap and magnetic moments under pressure", "method": {"name": "r²SCAN+U (U = 1.7 eV on Mn), from cells of slightly less and more volume with the shape and atoms relaxed, at 0 K", "program": "dft", "known_error": "In our tests of r²SCAN on nine mostly stiff crystals without moments, the gap's dE/d ln V was on average 1.0 eV from the measured one and its dE/dP 7 meV per GPa, though a soft crystal's error per GPa can be many times that, and those tests say nothing of a magnet's slopes."}, "notes": ["The slopes leave out spin–orbit coupling, which can change them.", "The remaining notes are on the crystal's structure and ground state.", "In our tests on oxides, the gap in r²SCAN with a U missed measured ones by 0.5 eV on average, and was about as often too wide as too narrow.", "With spin–orbit coupling a gap in r²SCAN+U is usually too narrow, so it needn't be nearer the real one than the gap without.", "r²SCAN+U can choose the wrong magnetic order, or give one to a crystal that really has none."], "structure": {"cell": {"a": 5.716, "c": 14.227}, "sites": [["Ca", "3a", 0, 0, 0], ["Bi", "3a", 0, 0, 0.2208], ["Bi", "3a", 0, 0, 0.7238], ["Mn", "3a", 0, 0, 0.5131], ["O", "9b", 0.0482, 0.77, 0.5992], ["O", "9b", 0.0914, 0.3421, 0.1113]], "relaxed_in": "r²SCAN+U (U = 1.7 eV on Mn)", "starting_structure": "a calculated one from the Alexandria database"}, "values": {"gap_slope_with_pressure_meV_per_GPa": null, "gap_slope_with_log_volume_eV": null, "least_direct_gap_slope_with_log_volume_eV": null, "log_moment_slope_with_log_volume": null, "hydrostatic_bulk_modulus_GPa": null}, "ground_state": {"method": "r²SCAN+U", "program": "dft", "energy_above_hull_meV_per_atom": 68, "band_gap_eV": 1.98, "band_gap_with_spin_orbit_eV": 1.87, "magnetic_order": "antiferromagnetic"}, "notes_on_the_results": {"notes": ["Under pressure the cell has a strain that costs next to nothing, so no slope is given."]}, "run_times": {"this_property": ["r²SCAN+U relaxation in a fixed cell, 7 runs (20 atoms, 150 k-points, spin-polarised): from 1.7 min (4 steps) to 2.8 min (6 steps) on 16 vCPUs (AMD EPYC), summing to 17 min."]}}